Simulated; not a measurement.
{"formula": "YMg2Au", "space_group": "F-43m", "property": "orbital make-up of the electronic states", "method": {"name": "r²SCAN, with Löwdin's projections of the states", "program": "our DFT code", "known_error": "In our tests on 61 crystals, our DFT code and VASP agreed within 0.05 eV on a centre and 1 point on a share nine times in ten, but another choice of orbitals often changes a share by 10 to 60% of itself, and typically moves a centre by 0.1 eV, or by 0.3 for an early metal's d and 0.7 for a metal's p."}, "notes": ["Our DFT code projects the states on free atoms' orbitals, made orthogonal by Löwdin's method, and our own script averages over energy, so counts and shares are approximate.", "A shell's centre is the mean energy of the middle 80% of its filled states, over all its element's atoms, and its marks are the means around their 10% and 90% points. Its count includes its share of the bonds, so a formally empty shell has one too.", "Energies are from the Fermi level, and states are counted down to −12 eV, or −17 for Y 4d. A shell may have gaps between its marks, so its centre is a mean and needn't be a level. Weight in a distant band can pull a mark far out, and the centre too.", "Densities of states are of both spins, and are converged to about 5%, except beside narrow peaks and in dips. Those at the Fermi level are averaged over about 0.1 eV, so beside a steep edge they take in its tail.", "The rest of the states lies in shells that aren't named, such as most elements' outer s, or in no orbital, as between the atoms. Most metals' empty p shells aren't projected on, so their neighbours' counts and shares take in part of that weight.", "The d shell of Y is wide enough to take in part of the neighbours' states, so its weight in the filled states and at the Fermi level can be too high.", "These states are calculated without spin–orbit coupling, which would split Au 5d."], "structure": {"cell": {"a": 6.99}, "sites": [["Y", "4a", 0, 0, 0], ["Mg", "4b", 0.5, 0.5, 0.5], ["Mg", "4c", 0.25, 0.25, 0.25], ["Au", "4d", 0.75, 0.75, 0.75]], "relaxed_in": "r²SCAN", "starting_structure": "a calculated one from the Open Quantum Materials Database"}, "values": {"filled_shells": {"Y 4d": {"electrons_per_atom": 2.9, "centre_eV": -1.67, "lower_mark_eV": -4.8, "upper_mark_eV": -0.2}, "Au 5d": {"electrons_per_atom": 9.6, "centre_eV": -4.68, "lower_mark_eV": -5.1, "upper_mark_eV": -4.2}}, "states_at_the_fermi_level_per_eV_per_atom": 0.41, "mean_states_per_eV_per_atom_in_ranges_from_the_fermi_level": {"−1.5 to 0 eV": 0.55, "−0.3 to 0 eV": 0.7, "0 to 0.3 eV": 0.23, "0 to 1.5 eV": 0.29}, "shares_at_the_fermi_level_percent": {"Y 4d": 63, "Au 5d": 3, "the rest": 33}, "states_at_the_fermi_level_per_eV_per_atom_of_its_element": {"Y 4d": 1.04, "Au 5d": 0.053}}, "ground_state": {"method": "r²SCAN", "program": "our DFT code", "energy_above_hull_meV_per_atom": 95, "magnetic_order": "none"}, "notes_on_the_results": {"notes": ["Within 1.5 eV of the Fermi level the density of states, per eV and atom and averaged over about 0.1 eV, is highest (0.87) at −0.45 eV. It stays above half of that from −0.83 to −0.03 eV. Within 1.5 eV of the Fermi level it is lowest (0.16) at +0.30 eV.", "The remaining notes are on the crystal's structure and ground state.", "Another structure of this formula, one from Alexandria in space group Cmcm, lies 82 meV per atom below the crystal."]}, "run_times": {"this_property": ["Our DFT code, r²SCAN single point with density of states (4 atoms, 9×9×9 k-mesh, 16×16×16 k-mesh for the density of states): 38 s on 4 vCPUs (Intel Xeon)."]}}